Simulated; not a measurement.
{"material": "amorphous Sb₁₂Ge₁₁As₆Te₇₁", "family": "selector and phase-change alloys", "design": {"base": "Te", "second": "Sb", "second_percent": 12, "third": "As", "third_percent": 6, "fourth": "Ge", "fourth_percent": 11}, "nominal_atomic_percent": {"As": 6.0, "Ge": 11.0, "Sb": 12.0, "Te": 71.0}, "method": "A learned potential (a NEP) cooled 6 melts of about 100 atoms (starting temperature 1200 K) at 0.7 K/ps, under 0.3 GPa, and another, PET-MAD, annealed them. r²SCAN+rVV10 then relaxed each glass's atoms and volume at 0 K. The melts were cooled under a load, which was chosen to bring six trial glasses near their measured densities. So fast a quench leaves more disorder than a real glass has, and the composition may really crystallise or unmix. The cells were relaxed in r²SCAN+rVV10 at one k-point, without spin, first by VASP and then more tightly by our DFT code, which moved a cell's atoms by up to 1.07 Å. The density, the neighbours, the spectrum and HSE06's levels are our DFT code's, of the cells as it left them. The moduli, the formation energy and any dielectric constant are VASP's, of the cells as VASP had left them. A cell counts as relaxed if no force is over 0.15 eV/Å. A learned potential proposes how the ions follow a strain or a field, and directions in which it slides are pinned. That can leave one cell's modulus a fifth too high. The moduli are Voigt's averages, an upper bound. Neighbours are counted within 0.4 Å of the sum of their covalent radii but not across four-membered rings, and their means are over the atoms. The mean bond length averages each kind of bond's median. The formation energy is from the elements' crystals and molecules, whose runs had their own cutoff and k-meshes, with no correction. The electrons' responses are plain r²SCAN's. The spectrum is our DFT code's, of independent electrons on a 2×2×2 mesh, with the empty bands raised by HSE06's shift. Tauc's line is fitted where α is 100,000 to 400,000 per cm. The index is at 1550 nm, from that spectrum alone. The index leaves out the defects' absorption, below the Tauc gap or under 0.25 eV in r²SCAN. A nearly gapless cell's index can be a fifth from the others'. The gap between a cell's HSE06 levels is left out where its gap at Γ in r²SCAN+rVV10 is under 0.25 eV, as such a cell may have a lower state with spin.", "check_against_measurements": {"summary": "Against measurements on chalcogenide films and glasses, this method's mean error, and its root-mean-square error in a change, were: density 3% low and 4% (32 cases, and 1 with no value); Young's modulus 14% low and 20% (32 cases); index 7% high and 11% (18 cases); dielectric constant κ 4% high and 24% (8 cases, and 2 with no value); Tauc gap 22% low and 29% (27 cases). Over amorphous materials of all sorts, they were 1% high and 2% for 50 bond lengths, and 1% high and 13% for 53 coordination numbers. Between like materials the Tauc gap did no better than predicting no change. There were too few cases to judge dielectric constant κ. No formation energy or thermal conductivity was compared. The check didn't have our DFT code's relaxation, spectra and levels, so the errors with those are untested.", "properties": {"density": {"bar": "met", "least_change_taken_as_resolved": "10%"}, "Young's modulus": {"bar": "missed, with an error in a change of 20%, against a bar of 13% and 44% for predicting no change", "least_change_taken_as_resolved": "22%"}, "refractive index": {"bar": "missed, with an error in a change of 11%, against a bar of 3.5% and 22% for predicting no change", "least_change_taken_as_resolved": "13%"}, "mean bond length": {"bar": "missed, with an error in a change of 2.7% among films, against a bar of 2% and 22% for predicting no change", "least_change_taken_as_resolved": "4%"}, "mean coordination number": {"bar": "missed, with an error in a change of 13% (15% among films), against a bar of 10% and 69% for predicting no change", "least_change_taken_as_resolved": "17%"}}, "failed": {"Tauc gap, between like materials": "an error in a change of 29%, against a bar of 9% and 24% for predicting no change"}}, "density_g_per_cm3": {"mean": 5.655, "standard_error": 0.04, "cells": 6}, "youngs_modulus_gpa": null, "refractive_index": {"mean": 4.8, "standard_error": 0.123, "cells": 6}, "tauc_gap_ev": {"mean": 0.596, "standard_error": 0.029, "cells": 6}, "mean_coordination": {"mean": 2.537, "standard_error": 0.024, "cells": 6}, "mean_bond_length_angstrom": {"mean": 2.776, "standard_error": 0.011, "cells": 6}, "formation_energy_ev_per_atom": {"mean": 0.058, "standard_error": 0.002, "cells": 6}, "reuss_lower_bound_on_youngs_modulus_gpa": null, "neighbours": {"As": {"As": {"number": 0.222, "median_distance_angstrom": 2.5}, "Ge": {"number": 0.25, "median_distance_angstrom": 2.489}, "Sb": {"number": 0.056, "median_distance_angstrom": 2.739}, "Te": {"number": 2.472, "median_distance_angstrom": 2.657}}, "Ge": {"As": {"number": 0.136, "median_distance_angstrom": 2.489}, "Te": {"number": 3.576, "median_distance_angstrom": 2.643}}, "Sb": {"As": {"number": 0.028, "median_distance_angstrom": 2.739}, "Te": {"number": 3.264, "median_distance_angstrom": 2.911}}, "Te": {"As": {"number": 0.209, "median_distance_angstrom": 2.657}, "Ge": {"number": 0.554, "median_distance_angstrom": 2.643}, "Sb": {"number": 0.552, "median_distance_angstrom": 2.911}, "Te": {"number": 0.873, "median_distance_angstrom": 2.851}}}, "spectrum": {"note": "Near and below the gap it includes the defect states that so fast a quench leaves. There one cell's transition can dominate, and so coarse a mesh can exaggerate it. Points that those lowest transitions dominate are left out.", "photon_energy_ev": [0.1, 1.1, 1.6, 2.1, 2.6, 3.1, 3.6], "epsilon_2": [0.0, 9.501, 16.806, 20.077, 19.502, 16.653, 13.818]}, "each_cells_hse06_gap_between_levels_at_gamma_ev": null, "hse06_shift_of_the_spectrum_ev": 0.275, "each_cells_refractive_index": [4.982, 5.256, 4.577, 4.794, 4.383, 4.805], "notes_on_the_results": {"why_null": "Values of each_cells_hse06_gap_between_levels_at_gamma_ev, youngs_modulus_gpa and reuss_lower_bound_on_youngs_modulus_gpa that aren't known to be sound are left out.", "remarks": ["Cell 1 gave no response to a field. The electrons didn't reach self-consistency.", "Cell 2 gave no response to a field. As VASP had left it, its gap in r²SCAN is under 0.25 eV, which is too narrow for a finite field.", "Cell 3 gave no response to a field. As VASP had left it, its gap in r²SCAN is under 0.25 eV, which is too narrow for a finite field.", "Cell 4 gave no response to a field. The electrons didn't reach self-consistency.", "HSE06's highest filled and lowest empty levels at Γ may be a defect's.", "HSE06's shift is how much further apart it puts the six levels on each side of the gap, on average, than r²SCAN does.", "Tauc's line is fitted to the cells' mean r²SCAN spectrum of independent electrons, raised by HSE06's shift, where α is 100,000 to 400,000 cm⁻¹.", "The cells that have a spectrum have a mean density of 5.655 g/cm³.", "These cells' mean spectrum absorbs at the index's wavelength (α is about 40,000 cm⁻¹), so that figure is the real part."]}, "run_times": ["melt and quench on a learned NEP in LAMMPS, and an anneal on PET-MAD-S 1.6, 6 runs (100 atoms): 722 to 868 s each on 4 vCPUs (Intel Xeon).", "r²SCAN+rVV10 relaxation in our DFT code, 6 runs (100 atoms): 81 to 293 s each on 8 vCPUs (AMD EPYC).", "r²SCAN optical spectrum and HSE06 levels in our DFT code, 6 runs (100 atoms): 130 to 250 s each on 16 vCPUs (AMD EPYC, Intel Xeon)."]}